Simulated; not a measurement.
{"formula": "Y2RuAlC", "space_group": "P4/mmm", "property": "optical response and colour of a metal", "method": {"name": "r²SCAN", "program": "dft", "known_error": "In our tests on 21 metals, its reflectance near 633 nm missed the measured one by 4 percentage points in the median, but by 19 to 28 in copper, TiN and AuAl₂, and in an earlier test by 38 in VN."}, "notes": ["The spectrum is that of independent particles, without local fields or spin–orbit coupling. The free electrons' damping isn't calculated, but taken as 0.1 eV. The transitions between bands are smeared by 0.1 eV, and their lifetimes, which would smooth peaks and dips, are left out.", "A reflectance is a flat surface's at normal incidence, and the colour is that of its mirror reflection in daylight. They and ε are means over polarisations. The film is free-standing and has that mean ε, and the sunlight is AM1.5G. The sphere is far smaller than the wavelength, and a value for a range is a mean over photon energy.", "The lowest plasmon is taken as the first energy at which ε₁ rises through zero with an ε₂ under 2, or under 5 if that zero is sharp. The strongest peak of energy loss can lie far higher. Over 8 eV ε₁ often grazes zero, so the plasmon can be many eV wide, and another zero could have counted. Its energy hasn't been tested against measurement."], "values": {"unscreened_plasma_energy_of_free_electrons_eV": 4.02, "least_unscreened_plasma_energy_over_polarisations_eV": 3.69, "polarisation_of_plasmon_and_onset": "along c", "lowest_plasmon_eV": 15.38, "interband_onset_eV": null, "reflectance_percent": {"450 nm": 56, "550 nm": 49, "633 nm": 50, "650 nm": 50}, "permittivity_at_633_nm": {"ε1": 1.9, "ε2": 20}, "interband_ε2": {"0.5 eV": 23, "0.75 eV": 24, "1 eV": 25, "1.25 eV": 20, "1.5 eV": 21, "2 eV": 19, "3 eV": 14, "5 eV": 6.0}, "colour_CIELAB": {"L*": 76, "a*": 1, "b*": -6, "C*": 6}, "sunlight_absorbed_by_an_opaque_piece_percent": 46, "daylight_through_a_10_nm_film_percent": 25, "width_of_hyperbolic_range_eV": 0.0, "absorption_of_a_small_sphere_in_water_um2_per_um3": {"400 to 700 nm": 13, "700 to 1350 nm": 6.4}, "mean_interband_ε2_from_800_to_2500_nm": 23}, "structure": {"cell": {"a": 4.951, "c": 3.897}, "sites": [["Y", "2e", 0, 0.5, 0.5], ["Ru", "1a", 0, 0, 0], ["Al", "1c", 0.5, 0.5, 0], ["C", "1b", 0, 0, 0.5]], "relaxed_in": "r²SCAN", "starting_structure": "a calculated one from the Alexandria database"}, "ground_state": {"method": "r²SCAN", "program": "dft", "energy_above_hull_meV_per_atom": 95, "magnetic_order": "none"}, "notes_on_the_results": {"notes": ["The free electrons' plasma energy is 4.02 eV (3.7 across c and 4.6 along c). The plasmon is given for light polarised along c, where the crystal conducts best. That polarisation's ε₁ first rises through zero at 0.84 eV, but with an ε₂ of 24 that is too damped to count as a plasmon. The lowest zero that is sharp, or has little loss, is the plasmon at 15.38 eV.", "Up to 8 eV, the mean ε₂ of the transitions between bands has a local peak of 7.0 at 6.4 eV. For light polarised along c, the ε₂ of the transitions between bands is already over 1 at 0.3 eV, the lowest energy that is looked at, so no onset is given. A clear window, in which it stays under 1 just above the plasmon, is looked for only where the plasmon lies under 5 eV.", "At 633 nm, by axis, ε is 5.9 + 14i across c and −6.2 + 32i along c. Depending on the polarisation, it reflects 42% across c and 64% along c, a contrast of 22 points.", "The absorption of a small sphere of it in water has no strong, clear peak between 0.5 and 5 eV, but rises to 83 μm² per μm³ by 5 eV. The sphere's plasmon needs ε₁ near −3.5 and a small ε₂.", "From 1.67 eV to 2.90 eV, ε₁ is negative for one polarisation and positive for another, and that is the widest of several such stretches. But to count as hyperbolic it has to be larger in size than ε₂ in both, and no such range is 0.05 eV wide. Within that stretch it comes nearest at 2.46 eV, where ε is 8.2 + 18i across c and −10 + 22i along c."]}, "run_times": {"this_property": ["r²SCAN single point with independent-particle optics (5 atoms, 576 k-points, 288-point k-mesh for the optics, 69 bands, k·p interpolation between the k-points): 21 s on 4 vCPUs (AMD EPYC)."]}}